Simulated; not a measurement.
{"formula": "Ca5Sn2Sb", "space_group": "I4/mcm", "property": "band gap and magnetic moments under pressure", "method": {"name": "r²SCAN, from cells of slightly less and more volume with the shape and atoms relaxed, at 0 K", "program": "dft", "known_error": "In our tests of r²SCAN on nine mostly stiff crystals without moments, the gap's dE/d ln V was on average 1.0 eV from the measured one and its dE/dP 7 meV per GPa, though a soft crystal's error per GPa can be many times that, and those tests say nothing of a magnet's slopes."}, "notes": ["The slopes leave out spin–orbit coupling, which can change them.", "The remaining notes are on the crystal's structure and ground state.", "r²SCAN can choose the wrong magnetic order, or give one to a crystal that really has none."], "caution": "Some of these results are doubtful; see the notes after them.", "structure": {"cell": {"a": 8.151, "c": 15.023}, "sites": [["Ca", "4c", 0, 0, 0], ["Ca", "16l", 0.168, 0.668, 0.1454], ["Sn", "8h", 0.3731, 0.8731, 0], ["Sb", "4a", 0, 0, 0.25]], "relaxed_in": "r²SCAN", "starting_structure": "a calculated one from the Alexandria database"}, "values": {"gap_slope_with_pressure_meV_per_GPa": 20.2, "gap_slope_with_log_volume_eV": -0.73, "least_direct_gap_slope_with_log_volume_eV": -0.73, "log_moment_slope_with_log_volume": 0.03, "hydrostatic_bulk_modulus_GPa": 36.2}, "ground_state": {"method": "r²SCAN", "program": "dft", "energy_above_hull_meV_per_atom": 10, "band_gap_eV": 0.36, "band_gap_with_spin_orbit_eV": 0.35, "magnetic_order": "antiferromagnetic"}, "notes_on_the_results": {"notes": ["With 1% less and more volume (steps of 0.01 in ln V), and the shape and atoms relaxed, in the same magnetic order, the pressure changes by +0.37 and −0.36 GPa, which is a bulk modulus of 36.2 GPa. Each 1% of volume changes a by 0.25% and c by 0.50%.", "The r²SCAN gap changes by +7 meV when squeezed and by −7 meV when stretched, so dE/d ln V is −0.73 eV and dE/dP is 20.2 meV per GPa.", "The gap stays direct, so the least direct gap has nearly the same slope.", "The integral of the spin density's size, which is 0.11 μB per atom, changes by −0.03% when squeezed and by +0.03% when stretched, so d ln m/d ln V is 0.03.", "A slope of under 1 eV in the volume is within the method's error, so even its sign is unsure.", "The remaining notes are on the crystal's structure and ground state.", "The ground state's band edges weren't searched for again with spin–orbit coupling, so its gap with that may be too wide.", "In r²SCAN, a gap as narrow as this crystal's is often half the real one, or less."]}, "run_times": {"this_property": ["r²SCAN relaxation in a fixed cell, 5 runs (32 atoms, 75 k-points, spin-polarised): from 43 s (1 step) to 91 s (3 steps) on 16 vCPUs (Intel Xeon), summing to 5.2 min.", "r²SCAN single point with band energies, 3 runs (32 atoms, 75 k-points, bands at 22 k-points, spin-polarised): 51 to 79 s each on 16 vCPUs, summing to 3.4 min.", "Together these used 2.3 vCPU-hours."]}}